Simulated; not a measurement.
{"formula": "C10H15NO3", "space_group": "P2_1", "property": "refractive index and optical absorption", "method": {"name": "r²SCAN+rVV10 by independent particles, moved to HSE06's gap, without excitons, local fields, phonons or spin–orbit coupling", "program": "dft", "known_error": "In our tests on three crystals of molecules or rare-gas atoms the refractive index was 6 to 9% too high, partly because their relaxed cells are denser than the measured ones."}, "notes": ["The onsets rest on HSE06's gap, which is too narrow in such crystals, and leave out excitons, which lower a real edge and so take back much of that error, or reverse it. In our two tests, that gap lay 0.3 and 0.4 eV above the measured edge of absorption.", "Coordinates of k are in the reciprocal axes of the conventional cell.", "The remaining notes are on the crystal's structure and ground state.", "In a crystal of molecules, the gap in r²SCAN+rVV10 was typically 35 to 45% narrower than by G₀W₀ in our tests."], "values": {"refractive_index_at_long_wavelengths": 1.64, "electronic_permittivity": 2.69, "refractive_index_at_589_nm": 1.65, "refractive_index_at_589_nm_by_polarisation": {"at 35° from c": 1.63, "along b": 1.65, "at 29° from a": 1.68}, "birefringence_at_long_wavelengths": 0.046, "birefringence_at_589_nm": 0.052, "abbe_number": 62, "onset_of_direct_absorption_at_1_per_μm_eV": 6.16, "onset_above_band_gap_eV": 0.09, "onset_of_direct_absorption_at_10_per_μm_eV": 6.28, "direct_absorption_at_589_nm_per_μm": 0, "efficiency_of_an_ideal_solar_cell_0.5_μm_thick_by_direct_absorption_percent": 0.0}, "structure": {"cell": {"a": 5.176, "b": 10.088, "c": 8.447, "beta": 96.32}, "sites": [["C", "2a", 0.0077, 0.0004, 0.0621], ["C", "2a", 0.0536, 0.1686, 0.2796], ["C", "2a", 0.0613, 0.9187, 0.3406], ["C", "2a", 0.0814, -0.0032, 0.8908], ["C", "2a", 0.1218, 0.0595, 0.4028], ["C", "2a", 0.1364, 0.8931, 0.1728], ["C", "2a", 0.2922, 0.1784, 0.0401], ["C", "2a", 0.3013, 0.0984, 0.8892], ["C", "2a", 0.4087, 0.0468, 0.4682], ["C", "2a", 0.4268, 0.9034, 0.5275], ["H", "2a", 0.0058, 0.0775, 0.5017], ["H", "2a", 0.0858, 0.5253, 0.1927], ["H", "2a", 0.0611, 0.7956, 0.1331], ["H", "2a", 0.1461, 0.3959, 0.6631], ["H", "2a", 0.1539, 0.6916, 0.7265], ["H", "2a", 0.1411, 0.8979, 0.8587], ["H", "2a", 0.1614, 0.2593, 0.3107], ["H", "2a", 0.2024, 0.4971, 0.9328], ["H", "2a", 0.2809, 0.1647, 0.7864], ["H", "2a", 0.4005, 0.3532, 0.5068], ["H", "2a", 0.4281, 0.8953, 0.6567], ["H", "2a", 0.4545, 0.8484, 0.0772], ["H", "2a", 0.4678, 0.1184, 0.5621], ["H", "2a", 0.4925, 0.0519, 0.8925], ["H", "2a", 0.4696, 0.5618, 0.6278], ["O", "2a", 0.1988, 0.8345, 0.4556], ["O", "2a", 0.4096, 0.8954, 0.173], ["O", "2a", 0.4279, 0.2768, 0.0801], ["N", "2a", 0.1085, 0.1277, 0.1224]], "relaxed_in": "r²SCAN+rVV10", "starting_structure": "a measured one from the Crystallography Open Database"}, "ground_state": {"method": "r²SCAN+rVV10", "program": "dft", "energy_above_hull_meV_per_atom": 149, "magnetic_order": "none"}, "notes_on_the_results": {"notes": ["Every transition is moved up by 1.21 eV, which makes the least direct gap 6.16 eV, as in HSE06. The band gap in HSE06 is 6.08 eV, and without phonons nothing is absorbed between the two.", "The transition across r²SCAN+rVV10's least direct gap, at the zone-boundary point k = (0, 0, 0.5), is weak: its Kane energy 2|p|²/m is 0.07 eV, as a mean over polarisations. The first transition at that point whose mean Kane energy is 1 eV or more lies 0.42 eV higher.", "Some polarisation reaches 1 per μm at 6.16 eV, and at 6.29 eV all of them do, a spread of 0.13 eV. The first polarisation lies along b and the last at 42° from c, 90° apart.", "Up to 13 eV, the mean ε₂, smoothed by 0.1 eV, has peaks of 2.0 at 6.7 eV, 0.84 at 7.4 eV and 0.47 at 8.3 eV.", "The remaining notes are on the crystal's structure and ground state.", "Its volume ends 6% smaller than in the measured structure from which it began. The calculation leaves out thermal and zero-point expansion."]}, "run_times": {"this_property": ["HSE06 single point with band energies (58 atoms, 12 k-points, bands at 7 k-points): 32 s on 16 vCPUs (Intel Xeon).", "r²SCAN+rVV10 single point with independent-particle optics (58 atoms, 54 k-points, 199 bands, k·p interpolation between the k-points): 64 s on 16 vCPUs (Intel Xeon).", "r²SCAN+rVV10 single point with independent-particle optics (58 atoms, 54 k-points, 1 k-point for the optics, 86 empty bands): 35 s on 16 vCPUs (AMD EPYC).", "Together these used 35 vCPU-minutes."]}}